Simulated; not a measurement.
{"formula": "GaAl3O6", "space_group": "R-3", "property": "Seebeck coefficient against doping and temperature", "of": {"carriers": "electrons"}, "method": {"name": "Boltzmann equation at a constant relaxation time, on HSE06's bands with spin–orbit coupling, as our own script fitted them to its levels and r²SCAN's", "program": "The DFT code and BoltzTraP2 26.3.1", "known_error": "In our only tests with gaps over 1 eV in r²SCAN, on three oxides and TiCoSb, whose gaps reach 2.2 eV, it fell short of all 14 measured coefficients, typically by a third. Our checks add no k-points between the lines that a note describes, so a value can occasionally be off by several times what they show, above all where many bands cross near an edge, as in a supercell."}, "notes": ["Each mass is that of one parabolic band with as many electrons and the same conductivity or Seebeck coefficient.", "The values without an axis are for grains of all orientations side by side.", "While one sign of carrier conducts, the coefficient depends on how the relaxation time changes with energy, and not on its length. The second set of values has scattering in proportion to the density of states, which in doped crystals missed measurements by more, nearly always falling short, and sometimes had the wrong sign.", "The highest power factor is sought among the dopings of 10¹⁷ to 10²¹ per cm³ that give the coefficient the carriers' own sign, and leave the Fermi level within 0.5 eV of the gap.", "Doping only moves the Fermi level in the static crystal's bands, which is crude at 10²¹ per cm³. Phonon drag and polarons are left out, and whether the crystal can be so doped or so heated isn't calculated.", "The remaining notes are on the crystal's structure and ground state.", "The gap in r²SCAN is typically 20 to 30% too narrow, by our tests."], "caution": "Some of these results are doubtful; see the notes after them.", "values": {"net_doping_per_cm3": [1e+18, 1e+19, 1e+20, 1e+21], "seebeck_coefficient_microvolt_per_K": {"300 K": [-370, -182, -53, null], "600 K": [-459, -265, -100, null], "900 K": [-512, -316, -138, null]}, "seebeck_coefficient_with_scattering_by_density_of_states_microvolt_per_K": {"300 K": [-325, -144, -32, null], "600 K": [-412, -220, -66, null], "900 K": [-463, -268, -97, null]}, "seebeck_coefficient_by_axis_microvolt_per_K": {"a": {"300 K": [-370, -182, -53, null], "600 K": [-459, -265, -100, null], "900 K": [-512, -316, -139, null]}, "c": {"300 K": [-369, -182, -53, null], "600 K": [-459, -264, -100, null], "900 K": [-512, -316, -138, null]}}, "conductivity_over_relaxation_time_1e18_per_ohm_m_s": {"300 K": [0.073, 0.73, 6.9, null], "600 K": [0.071, 0.71, 6.8, null], "900 K": [0.069, 0.69, 6.6, null]}, "conductivity_over_relaxation_time_by_axis_1e18_per_ohm_m_s": {"a": {"300 K": [0.074, 0.74, 7.0, null], "600 K": [0.072, 0.72, 6.9, null], "900 K": [0.07, 0.7, 6.8, null]}, "c": {"300 K": [0.071, 0.7, 6.6, null], "600 K": [0.069, 0.68, 6.5, null], "900 K": [0.067, 0.66, 6.4, null]}}, "fermi_level_above_the_conduction_band_bottom_eV": {"300 K": [-0.04, 0.03, 0.2, null], "600 K": [-0.15, -0.02, 0.19, null], "900 K": [-0.27, -0.08, 0.17, null]}, "conductivity_mass_in_electron_masses": {"300 K": [0.39, 0.39, 0.41, null], "600 K": [0.4, 0.4, 0.42, null], "900 K": [0.41, 0.41, 0.43, null]}, "seebeck_mass_in_electron_masses": {"300 K": [0.38, 0.38, 0.39, null], "600 K": [0.38, 0.38, 0.39, null], "900 K": [0.39, 0.39, 0.39, null]}, "highest_power_factor_over_relaxation_time_1e10_W_per_m_K2_s": {"300 K": 2.6, "600 K": 7.1, "900 K": 13}, "doping_at_that_power_factor_per_cm3": {"300 K": 2e+19, "600 K": 6e+19, "900 K": 1e+20}, "seebeck_coefficient_at_that_power_factor_microvolt_per_K": {"300 K": -131, "600 K": -132, "900 K": -136}, "gap_of_these_bands_eV": 6.88}, "structure": {"cell": {"a": 4.816, "c": 26.233}, "sites": [["Ga", "6c", 0, 0, 0.0722], ["Al", "6c", 0, 0, 0.1751], ["Al", "6c", 0, 0, 0.3246], ["Al", "6c", 0, 0, 0.4272], ["O", "18f", 0.0011, 0.3114, 0.1259], ["O", "18f", 0.0115, 0.7051, 0.3746]], "relaxed_in": "r²SCAN", "starting_structure": "an ordered model of a disordered alloy, made by putting other elements into a structure from the Materials Project or the Crystallography Open Database and relaxing it with the learned potential PET-OMat"}, "ground_state": {"method": "r²SCAN", "program": "dft", "energy_above_hull_meV_per_atom": 13, "magnetic_order": "none"}, "notes_on_the_results": {"notes": ["The bands are r²SCAN's, corrected by a fit to HSE06's own levels at 35 k-points. Near the edges the fit misses a point that is left out of it by about 2 meV, on average.", "The bands have a gap of 6.88 eV, against a gap of 5.83 eV in r²SCAN with spin–orbit coupling.", "Within 0.3 eV of their bottom, the conduction bands have minima at Γ (one valley).", "The sums count the calculated bands' states within 1.2 eV of the band edges, with BoltzTraP2's limit on the Fermi function's argument (fd._FD_XMAX) set to 60. For the second set, our script finds the mean squared velocity at each energy in bins of 0.005 meV, on up to eight randomly shifted k-meshes.", "BoltzTraP2 interpolated the bands from 562 k-points that symmetry leaves distinct, and misses further points near the edges by about 1 meV. The crystal's lattice planes lie up to 8.7 Å apart, so each k-point near a band edge was put on a line of 16 across the zone, at right angles to those planes. As a check, the sums were repeated with lines of half as many, and with a Fourier series that is smoother from one line to the next, each time with other random shifts. That changes the given tables of Seebeck coefficients and conductivities by 1% or less, with a coefficient's size taken as at least 86 μV/K and at most 500.", "A null Seebeck coefficient at one doping is where the Fermi level would lie over 0.5 eV beyond the gap, which wasn't calculated."]}, "run_times": {"this_property": ["r²SCAN+SOC single point with band energies, 9 runs (20 atoms, 50 k-points): from 5 s (bands at 8 k-points) to 91 s (bands at 104 k-points) on 16 vCPUs, summing to 3.6 min.", "Gaussian-process model of a hybrid's correction to the bands, 3 runs: 1 to 2 s each on 4 vCPUs (AMD EPYC), summing to 5 s.", "HSE06+SOC single point with band energies, 2 runs (20 atoms, 25 k-points, light settings): 81 s (bands at 12 k-points) and 95 s (bands at 18 k-points) on 16 vCPUs (AMD EPYC).", "BoltzTraP2, band interpolation and Boltzmann transport, 3 runs (20 atoms, 13 bands): from 25 s to 34 s (both of those: 562 irreducible k-points) on 4 vCPUs (AMD EPYC), summing to 87 s.", "BoltzTraP2, band interpolation and search for valleys (20 atoms, 13 bands, 149 irreducible k-points): 5 s on 4 vCPUs (AMD EPYC).", "Together these used 1.9 vCPU-hours."]}}